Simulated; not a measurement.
{"formula": "Ca3Al2Si2", "space_group": "Immm", "property": "Seebeck coefficient against doping and temperature", "of": {"carriers": "holes"}, "method": {"name": "Boltzmann equation at a constant relaxation time, on r²SCAN's bands with spin–orbit coupling", "program": "The DFT code and BoltzTraP2 26.3.1", "known_error": "In our tests on six undoped semimetals at 300 K, it had the wrong sign in four, and missed the measured coefficients by 9 to 177 μV/K. In later tests with the DFT code on ScAs and WSi₂, whose bands overlap by over 1 eV, it had the right signs, and missed their small coefficients by up to 7 μV/K. Our only test on a doped crystal whose bands overlap by over 0.1 eV in r²SCAN was Cu₃SbSe₄, which is really a semiconductor, and there it missed measured coefficients by up to 340 μV/K. Our checks add no k-points between the lines that a note describes, so a value can occasionally be off by several times what they show, above all where many bands cross near an edge, as in a supercell."}, "notes": ["Each mass is that of one parabolic band with as many holes and the same conductivity or Seebeck coefficient. Those are of the holes alone, and count the undoped crystal's own among them. The Seebeck mass is null where no such band was found.", "The values without an axis are for grains of all orientations side by side.", "While one sign of carrier conducts, the coefficient depends on how the relaxation time changes with energy, and not on its length. The second set of values has scattering in proportion to the density of states, which in doped crystals missed measurements by more, nearly always falling short, and sometimes had the wrong sign. Among undoped semimetals it had the measured sign in CoSi, NbP, NbAs, TaAs and ScAs, but on r²SCAN's bands not in Fe₂VAl.", "Doping only moves the Fermi level in the static crystal's bands, which is crude at 10²¹ per cm³. Phonon drag and polarons are left out, and whether the crystal can be so doped or so heated isn't calculated."], "caution": "Some of these results are doubtful; see the notes after them.", "structure": {"cell": {"a": 4.084, "b": 4.547, "c": 18.457}, "sites": [["Ca", "2a", 0, 0, 0], ["Ca", "4j", 0.5, 0, 0.1864], ["Al", "4i", 0, 0, 0.4314], ["Si", "4j", 0.5, 0, 0.3562]], "relaxed_in": "r²SCAN", "starting_structure": "a measured one from the Crystallography Open Database"}, "values": {"net_doping_per_cm3": [1e+18, 1e+19, 1e+20, 1e+21], "seebeck_coefficient_microvolt_per_K": {"300 K": [0, 0, -1, -3], "600 K": [-2, -2, -2, -6], "900 K": [-4, -4, -5, -8]}, "seebeck_coefficient_with_scattering_by_density_of_states_microvolt_per_K": {"300 K": [-7, -7, -8, -15], "600 K": [-11, -11, -12, -14], "900 K": [-9, -9, -9, -11]}, "seebeck_coefficient_by_axis_microvolt_per_K": {"a": {"300 K": [-4, -4, -4, -10], "600 K": [-10, -10, -11, -19], "900 K": [-17, -17, -18, -25]}, "b": {"300 K": [4, 4, 4, 5], "600 K": [9, 9, 9, 8], "900 K": [12, 11, 11, 10]}, "c": {"300 K": [-4, -4, -5, -12], "600 K": [-13, -13, -14, -25], "900 K": [-27, -27, -27, -30]}}, "conductivity_over_relaxation_time_1e18_per_ohm_m_s": {"300 K": [140, 140, 140, 140], "600 K": [140, 140, 140, 140], "900 K": [140, 140, 140, 130]}, "conductivity_over_relaxation_time_by_axis_1e18_per_ohm_m_s": {"a": {"300 K": [210, 210, 210, 190], "600 K": [210, 210, 210, 190], "900 K": [210, 210, 200, 190]}, "b": {"300 K": [190, 190, 190, 200], "600 K": [190, 190, 190, 200], "900 K": [190, 190, 190, 200]}, "c": {"300 K": [19, 19, 19, 17], "600 K": [19, 19, 19, 17], "900 K": [19, 18, 18, 16]}}, "undoped_seebeck_coefficient_microvolt_per_K": {"300 K": 0, "600 K": -2, "900 K": -4}, "undoped_seebeck_coefficient_with_scattering_by_density_of_states_microvolt_per_K": {"300 K": -7, "600 K": -11, "900 K": -9}, "undoped_seebeck_coefficient_by_axis_microvolt_per_K": {"a": {"300 K": -4, "600 K": -10, "900 K": -17}, "b": {"300 K": 4, "600 K": 9, "900 K": 12}, "c": {"300 K": -4, "600 K": -13, "900 K": -27}}, "undoped_conductivity_over_relaxation_time_1e18_per_ohm_m_s": {"300 K": 140, "600 K": 140, "900 K": 140}, "undoped_conductivity_over_relaxation_time_by_axis_1e18_per_ohm_m_s": {"a": {"300 K": 210, "600 K": 210, "900 K": 210}, "b": {"300 K": 190, "600 K": 190, "900 K": 190}, "c": {"300 K": 19, "600 K": 19, "900 K": 19}}, "undoped_carriers_of_each_sign_per_cm3": {"300 K": 3e+21, "600 K": 3e+21, "900 K": 3e+21}, "fermi_level_below_the_valence_band_top_eV": {"300 K": [0.72, 0.72, 0.73, 0.82], "600 K": [0.72, 0.72, 0.73, 0.81], "900 K": [0.72, 0.72, 0.73, 0.81]}, "conductivity_mass_in_electron_masses": {"300 K": [1.1, 1.1, 1.1, 1.2], "600 K": [1.1, 1.1, 1.1, 1.2], "900 K": [1.1, 1.1, 1.1, 1.2]}, "seebeck_mass_in_electron_masses": {"300 K": [null, null, null, null], "600 K": [0.19, 0.19, 0.19, 0.18], "900 K": [0.18, 0.18, 0.18, 0.17]}, "overlap_of_these_bands_eV": 1.55}, "ground_state": {"method": "r²SCAN", "program": "dft", "energy_above_hull_meV_per_atom": 6, "magnetic_order": "none"}, "notes_on_the_results": {"notes": ["The undoped crystal's own electrons and holes change the coefficient by 10 μV/K or more up to 10²¹ per cm³ at 300 K, up to 10²¹ at 600 K and up to 10²¹ at 900 K, and the second set's often at heavier doping and lower temperature too. Those values, of which some even have their sign reversed, hang on the overlap, and on giving electrons and holes the same relaxation time. r²SCAN can close a real gap. HSE06 gives these bands no gap.", "The bands have an overlap of 1.55 eV, against an overlap of 1.52 eV without spin–orbit coupling. A narrow gap or an overlap can change much with the method, and these results with it.", "Within 0.3 eV of their top, the valence bands have maxima at a point near k = (0.15, 0.06, 0) (4 valleys). Here k is in the reciprocal axes of the conventional cell. Valleys with a barrier of under 15 meV between them count as one. Where two bands cross, the interpolation can make the crossing look like a valley.", "The sums count the calculated bands' states within 1.2 eV of the band edges, with BoltzTraP2's limit on the Fermi function's argument (fd._FD_XMAX) set to 60. For the second set, our script finds the mean squared velocity at each energy in bins of 0.005 meV, on up to eight randomly shifted k-meshes.", "BoltzTraP2 interpolated the bands from 2,438 k-points that symmetry leaves distinct, and misses further points in and around the overlap by about 1 meV. The crystal's lattice planes lie up to 9.2 Å apart, so each k-point near a band edge was put on a line of 12 across the zone, at right angles to those planes. As a check, the sums were repeated with lines of half as many, and with a Fourier series that is smoother from one line to the next, and on a coarser mesh of the interpolated bands, each time with other random shifts. That changes the given tables of Seebeck coefficients and conductivities by 2% or less, with a coefficient's size taken as at least 86 μV/K and at most 500.", "If the real crystal has a gap, even HSE06 may leave it too narrow or closed, since the structure was relaxed without one, which can move the bonds that set it.", "The undoped values hang on the overlap, and the coefficient above all on the assumption that electrons and holes have the same relaxation time.", "No doping that was calculated gives the coefficient the carriers' own sign, so they have no power factor."]}, "run_times": {"this_property": ["r²SCAN+SOC single point with band energies, 4 runs (7 atoms, 320 k-points): from 14 s (bands at 50 k-points) to 38 s (bands at 279 k-points) on 16 vCPUs (AMD EPYC), summing to 1.9 min.", "r²SCAN+SOC single point with band energies, 7 runs (7 atoms, 320 k-points): from 77 s to 3.1 min (both of those: bands at 231 k-points) on 4 vCPUs (Intel Xeon), summing to 12 min.", "BoltzTraP2, band interpolation and Boltzmann transport, 2 runs (7 atoms, 10 bands, 2,438 irreducible k-points): 2.4 min each on 16 vCPUs (AMD EPYC).", "BoltzTraP2, band interpolation and Boltzmann transport, 2 runs (7 atoms, 10 bands): 57 s (2,438 irreducible k-points) and 88 s (1,766 irreducible k-points) on 4 vCPUs (AMD EPYC).", "BoltzTraP2, band interpolation and search for valleys (7 atoms, 10 bands, 825 irreducible k-points): 19 s on 4 vCPUs (Intel Xeon).", "Together these used 2.8 vCPU-hours."]}}